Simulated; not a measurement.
{"material": "amorphous Ba₀.₈Hf₀.₂O₁.₂ on 4H-SiC", "family": "amorphous insulators on GaN and silicon carbide", "design": {"channel": "4H-SiC", "host": "Ba", "guest": "Hf", "share": 0.2, "nitrogen": 0}, "what": "one cell of amorphous Ba₀.₈Hf₀.₂O₁.₂", "formula": "Ba32Hf8O48", "method": "Quenched from the melt with the learned potential PET-MAD, which also gave the vibrations, and relaxed with its cell in r²SCAN (our DFT code). The gap with vibrations is from one snapshot, so its difference from the gap at rest is noisy. A gap is at Γ. It passes over one filled level for every 20 anions, and up to as many empty ones that are spread over fewer than ten atoms. Our DFT code is version 0.2.0, and VASP is version 6.6.1, in our patched build r10. PET-MAD gives forces in two ways, as the gradient of its energy and by a quicker direct prediction, which needn't agree with it. This cell was quenched with the gradient, and the glasses in the method's own check against measurements with the direct forces. The optical permittivity is from r²SCAN in VASP.", "check_against_measurements": {"summary": "Barriers for holes were compared with 18 photoemission values from three groups, mostly of simple oxides on GaN. A change of insulator within one group's values was 0.63 eV off, against 1.03 eV for predicting no change, but among the metal oxides alone it was hardly better than predicting no change. Barriers for electrons failed the same check (1.6 eV off, no better than no change), and oxynitrides, the interface's own dipole and the other properties are unchecked.", "properties": {"barrier for holes": {"bar": "missed, with an error in a change of 0.63 eV, where 0.5 was allowed and predicting no change gives 1.03", "least_change_taken_as_resolved": "0.65 eV"}}, "failed": {"barrier for electrons": "an error in a change of 1.63 eV, against a bar of 0.50 and 1.60 for predicting no change"}}, "known_limit": "Against 12 measured cases on GaN and SiC, ten of this method's conduction edges were within about 0.8 eV, as often high as low. MgO's was about 3 eV too low, and that of an oxide of Al and Ti 1.5 eV too high. So a change in the barrier for electrons between insulators was no better than predicting none.", "caveats": ["By our own rule, a cell is partly crystallised if its cations' strongest Bragg peak is over half a perfect crystal's. Glassy ones have 0.15 to 0.4 of it, and some lie between.", "The hybrid's gaps of these glasses can miss those of real films by about 2 eV either way. Silica's is 9.9 eV against a measured 8.9 (Afanas'ev and Stesmans, 2000), and MgO's barriers on GaN are 2.3 eV for holes and 0.1 for electrons, against a measured 1.2 and 2.8 (Supardan and colleagues, 2019)."], "quench_ps": 13.8, "partly_crystallised": false, "density_g_cm3": 5.58, "optical_permittivity_zz": 3.423, "gap_ev": {"r2scan": 2.874, "hse06": 3.759, "dielectric_dependent_pbe0": 4.824, "dielectric_dependent_pbe0_with_vibrations": 4.705}, "cations": {"Ba": {"anions_around": 5.0, "median_bond_angstrom": 2.661}, "Hf": {"anions_around": 4.625, "median_bond_angstrom": 2.01}}, "largest_force_left_ev_angstrom": 0.036, "structure_from_learned_potential": {"lattice_angstrom": [[12.628, 0.0, 0.0], [0.0, 12.628, 0.0], [0.0, 0.0, 12.628]], "sites_fractional": [["O", 0.3909, 0.6072, 0.8565], ["O", 0.83, 0.7583, 0.1291], ["Ba", 0.3445, 0.5543, 0.379], ["O", 0.7709, 0.671, 0.3556], ["O", 0.6033, 0.2497, 0.555], ["Hf", 0.5873, 0.4073, 0.5403], ["Ba", 0.3782, 0.4088, 0.8014], ["Ba", 0.5713, 0.622, 0.7667], ["O", 0.6925, 0.3202, 0.1598], ["O", 0.7523, 0.4174, 0.5634], ["Ba", 0.8713, 0.2624, 0.4686], ["O", 0.6294, 0.5616, 0.4788], ["Ba", 0.3374, 0.3419, 0.1418], ["Ba", 0.6301, 0.3784, 0.9741], ["Hf", 0.1199, 0.5613, 0.115], ["Ba", 0.3127, 0.1266, 0.8442], ["O", 0.4862, 0.797, 0.6452], ["O", 0.2514, 0.2087, 0.0213], ["O", 0.8499, 0.4465, 0.3519], ["Ba", 0.175, 0.786, 0.2817], ["O", 0.9985, 0.4607, 0.0798], ["O", 0.163, 0.2172, 0.743], ["O", 0.4933, 0.3974, 0.411], ["O", 0.5169, 0.4513, 0.6684], ["Hf", 0.7917, 0.5419, 0.4579], ["O", 0.7246, 0.5352, 0.8772], ["Ba", 0.6171, 0.4694, 0.2598], ["Ba", 0.842, 0.8453, 0.7752], ["Ba", 0.3433, 0.8217, 0.8185], ["Ba", 0.353, 0.2451, 0.4224], ["O", 0.268, 0.9557, 0.943], ["O", 0.9517, 0.1709, 0.0582], ["O", 0.0424, 0.3435, 0.5417], ["Ba", 0.6564, 0.1327, 0.2299], ["O", 0.4862, 0.254, 0.8914], ["O", 0.8825, 0.1194, 0.6037], ["O", 0.5965, 0.9728, 0.3933], ["Ba", 0.6537, 0.8486, 0.0747], ["O", 0.1911, 0.8458, 0.702], ["Ba", 0.7445, 0.2083, 0.7087], ["Ba", 0.0894, 0.8792, 0.9658], ["O", 0.909, 0.5915, 0.5427], ["O", 0.7587, 0.2128, 0.9077], ["Ba", 0.0539, 0.7292, 0.602], ["Ba", 0.8792, 0.6105, 0.9862], ["O", 0.4904, 0.4822, 0.1123], ["O", 0.1996, 0.6759, 0.4575], ["O", 0.0172, 0.629, 0.2412], ["O", 0.2191, 0.4767, 0.0179], ["O", 0.9579, 0.6724, 0.8052], ["O", 0.9477, 0.8874, 0.6204], ["O", 0.8443, 0.1426, 0.311], ["Ba", 0.2873, 0.0392, 0.1206], ["Hf", 0.8508, 0.1028, 0.9656], ["O", 0.2454, 0.3903, 0.3321], ["Ba", 0.8297, 0.9591, 0.4887], ["Ba", 0.3812, 0.6262, 0.0522], ["Hf", 0.1116, 0.3499, 0.6796], ["Ba", 0.0782, 0.4961, 0.4096], ["O", 0.9434, 0.8458, 0.3338], ["O", 0.6129, 0.8151, 0.8655], ["Hf", 0.4575, 0.9834, 0.3193], ["O", 0.1047, 0.6773, 0.0159], ["Hf", 0.5866, 0.8946, 0.7353], ["O", 0.245, 0.6075, 0.2059], ["O", 0.4218, 0.1376, 0.2694], ["Ba", 0.316, 0.8501, 0.5366], ["O", 0.7569, 0.0215, 0.0601], ["Ba", 0.8857, 0.3224, 0.1884], ["O", 0.3852, 0.0327, 0.4631], ["Ba", 0.0871, 0.3039, 0.9661], ["O", 0.46, 0.9901, 0.7648], ["O", 0.5214, 0.9633, 0.1661], ["O", 0.6748, 0.0274, 0.7645], ["O", 0.3781, 0.8471, 0.3297], ["Ba", 0.0444, 0.0415, 0.6935], ["Ba", 0.6019, 0.7683, 0.4695], ["Ba", 0.1495, 0.5867, 0.8336], ["Ba", 0.8605, 0.5054, 0.7272], ["O", 0.6956, 0.856, 0.6205], ["Ba", 0.5418, 0.0695, 0.5683], ["O", 0.9362, 0.0085, 0.8727], ["O", 0.2234, 0.4531, 0.6783], ["O", 0.1205, 0.9381, 0.1513], ["Hf", 0.891, 0.7196, 0.2663], ["Ba", 0.5713, 0.0874, 0.9276], ["O", 0.0269, 0.4149, 0.7934], ["Ba", 0.9414, 0.0041, 0.2033]]}, "structure_after_r2scan": {"lattice_angstrom": [[13.113, 0.533, 0.514], [0.533, 11.835, -0.773], [0.514, -0.773, 12.735]], "sites_fractional": [["O", 0.4532, 0.6214, 0.8728], ["O", 0.8043, 0.7385, 0.1398], ["Ba", 0.3321, 0.6175, 0.3419], ["O", 0.767, 0.6634, 0.3707], ["O", 0.6738, 0.2272, 0.4954], ["Hf", 0.6151, 0.3908, 0.5261], ["Ba", 0.4024, 0.4229, 0.8146], ["Ba", 0.6235, 0.6077, 0.756], ["O", 0.6882, 0.3544, 0.1709], ["O", 0.7631, 0.4261, 0.5762], ["Ba", 0.8906, 0.2476, 0.4709], ["O", 0.6331, 0.5583, 0.4964], ["Ba", 0.339, 0.3768, 0.1099], ["Ba", 0.6263, 0.4125, 0.9978], ["Hf", 0.1115, 0.5782, 0.109], ["Ba", 0.3212, 0.1129, 0.8397], ["O", 0.4716, 0.8858, 0.642], ["O", 0.2606, 0.2018, 0.0238], ["O", 0.8824, 0.4412, 0.3803], ["Ba", 0.1101, 0.8249, 0.3046], ["O", 0.0052, 0.4612, 0.0841], ["O", 0.1966, 0.1135, 0.6586], ["O", 0.5248, 0.3679, 0.4052], ["O", 0.5461, 0.3897, 0.6652], ["Hf", 0.7988, 0.5521, 0.4828], ["O", 0.7464, 0.5014, 0.857], ["Ba", 0.6017, 0.5147, 0.2836], ["Ba", 0.8419, 0.7883, 0.7538], ["Ba", 0.362, 0.7983, 0.8031], ["Ba", 0.3554, 0.2701, 0.3812], ["O", 0.2548, 0.9501, 0.9241], ["O", 0.929, 0.1711, 0.032], ["O", 0.0793, 0.3323, 0.538], ["Ba", 0.6547, 0.1761, 0.2828], ["O", 0.4774, 0.3036, 0.944], ["O", 0.8711, 0.1533, 0.6387], ["O", 0.5878, 0.9801, 0.3706], ["Ba", 0.6506, 0.8415, 0.0491], ["O", 0.1875, 0.7445, 0.7703], ["Ba", 0.7054, 0.2461, 0.7295], ["Ba", 0.0846, 0.8704, 0.9436], ["O", 0.9051, 0.6078, 0.5676], ["O", 0.7172, 0.1959, 0.9164], ["Ba", 0.0769, 0.7194, 0.6149], ["Ba", 0.8832, 0.5892, 0.9802], ["O", 0.4773, 0.5399, 0.1498], ["O", 0.1977, 0.7429, 0.4586], ["O", 0.0066, 0.642, 0.2524], ["O", 0.2128, 0.4786, 0.0019], ["O", 0.9673, 0.6219, 0.8031], ["O", 0.9584, 0.892, 0.6269], ["O", 0.8545, 0.1703, 0.2912], ["Ba", 0.2744, 0.0263, 0.1126], ["Hf", 0.8167, 0.0946, 0.9722], ["O", 0.2484, 0.4194, 0.3099], ["Ba", 0.8097, 0.9635, 0.5334], ["Ba", 0.3887, 0.694, 0.0723], ["Hf", 0.1579, 0.2779, 0.6519], ["Ba", 0.0751, 0.4832, 0.3992], ["O", 0.8993, 0.8688, 0.3348], ["O", 0.6504, 0.822, 0.8435], ["Hf", 0.461, 0.966, 0.2997], ["O", 0.0649, 0.6787, 0.0135], ["Hf", 0.5873, 0.9204, 0.7349], ["O", 0.222, 0.6544, 0.1901], ["O", 0.4586, 0.1225, 0.2312], ["Ba", 0.2968, 0.918, 0.5322], ["O", 0.7303, 0.033, 0.0807], ["Ba", 0.8753, 0.3388, 0.1882], ["O", 0.3634, 0.057, 0.4182], ["Ba", 0.0909, 0.2852, 0.9745], ["O", 0.4865, 0.0011, 0.8558], ["O", 0.4696, 0.8836, 0.1453], ["O", 0.6372, 0.0542, 0.6769], ["O", 0.4231, 0.8203, 0.3645], ["Ba", 0.0019, 0.0652, 0.7306], ["Ba", 0.5873, 0.7792, 0.4687], ["Ba", 0.1487, 0.5561, 0.8277], ["Ba", 0.9079, 0.4466, 0.7081], ["O", 0.6942, 0.8171, 0.625], ["Ba", 0.5199, 0.1158, 0.5452], ["O", 0.8937, 0.9666, 0.8789], ["O", 0.2713, 0.3667, 0.6805], ["O", 0.108, 0.9472, 0.1528], ["Hf", 0.8666, 0.7216, 0.272], ["Ba", 0.5386, 0.1241, 0.0129], ["O", 0.0646, 0.3263, 0.7795], ["Ba", 0.9155, 0.9975, 0.1814]]}, "run_times": ["r²SCAN and HSE06 on the channel's crystal in our DFT code (8 atoms): 8 s on 16 vCPUs (Intel Xeon).", "melt and quench of the insulator on the channel with PET-MAD, 10 runs (268 atoms): 663 to 1,991 s each on 16 vCPUs (AMD EPYC, Intel Xeon).", "r²SCAN relaxation of the stack in our DFT code, 10 runs (364 atoms): 347 to 569 s each on 16 vCPUs (AMD EPYC, Intel Xeon).", "melt, quench and vibrations of the glass with PET-MAD, on its energy's gradient, 6 runs (88 atoms): 2,661 to 2,761 s each on 4 vCPUs (AMD EPYC).", "r²SCAN relaxation of the glass in our DFT code, 6 runs (88 atoms): 337 to 1,427 s each on 16 vCPUs (AMD EPYC, Intel Xeon).", "levels of the glass in our DFT code, once with HSE06 and twice with dielectric-dependent PBE0, 6 runs (88 atoms): 329 to 604 s each on 16 vCPUs (AMD EPYC)."]}